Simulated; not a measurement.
{"formula": "FrTl3Cl8", "space_group": "P-3m1", "property": "refractive index and optical absorption", "method": {"name": "r²SCAN+rVV10 by independent particles, moved to HSE06's gap, without excitons, local fields, phonons or spin–orbit coupling", "program": "dft", "known_error": "In our tests on 54 crystals with direct gaps over 1.2 eV, it missed the refractive index measured below the gap by 3% on average, while Abbe numbers were about a quarter too high, and absorption near the edge was often only half the measured."}, "notes": ["If p, d or f levels of Tl form a band edge, spin–orbit coupling mixes them, which can shrink the spread between polarisations.", "The onsets share the error of HSE06's gap. In our tests on 150 semiconductors to which it gave 1 to 4 eV, HSE06 missed the measured gap by 0.3 eV on average, and was up to about 1 eV too narrow in ionic ones.", "The remaining notes are on the crystal's structure and ground state.", "Nearly all the compounds of Fr from which the hull is built are copies of like elements' compounds, so a missing competing phase is likelier than usual.", "The gap of a halide in r²SCAN+rVV10 is typically 25 to 35% too narrow, by our tests."], "structure": {"cell": {"a": 7.572, "c": 10.441}, "sites": [["Fr", "1a", 0, 0, 0], ["Tl", "1b", 0, 0, 0.5], ["Tl", "2d", "1/3", "2/3", 0.1925], ["Cl", "2d", "1/3", "2/3", 0.9597], ["Cl", "6i", 0.1592, 0.8408, 0.2776]], "relaxed_in": "r²SCAN+rVV10", "starting_structure": "a guess, made by putting other elements into another crystal's structure, with its cell estimated from like compounds, by learned potentials and a fit to DFT's volumes"}, "values": {"refractive_index_at_long_wavelengths": 1.71, "electronic_permittivity": 2.94, "refractive_index_at_589_nm": 1.79, "refractive_index_at_589_nm_by_polarisation": {"across c": 1.76, "along c": 1.84}, "birefringence_at_long_wavelengths": 0.058, "birefringence_at_589_nm": 0.077, "abbe_number": 11, "onset_of_direct_absorption_at_1_per_μm_eV": 3.13, "onset_above_band_gap_eV": 0.14, "onset_of_direct_absorption_at_10_per_μm_eV": 3.51, "direct_absorption_at_589_nm_per_μm": 0, "efficiency_of_an_ideal_solar_cell_0.5_μm_thick_by_direct_absorption_percent": 3.0}, "ground_state": {"method": "r²SCAN+rVV10", "program": "dft", "energy_above_hull_meV_per_atom": 108, "magnetic_order": "none"}, "notes_on_the_results": {"notes": ["Every transition is moved up by 0.68 eV, which makes the least direct gap 3.11 eV, as in HSE06. The band gap in HSE06 is 2.99 eV, and without phonons nothing is absorbed between the two.", "The transition across r²SCAN+rVV10's least direct gap, at A, is allowed: its Kane energy 2|p|²/m is 1.43 eV, as a mean over polarisations (0.00 across c and 4.3 along c).", "Some polarisation reaches 1 per μm at 3.11 eV, and at 3.41 eV all of them do, a spread of 0.30 eV. By axis, it is first reached at 3.41 eV across c and 3.11 eV along c.", "Up to 10 eV, the mean ε₂, smoothed by 0.1 eV, has 6 peaks, of which the lowest in energy and the most prominent are 2.8 at 3.9 eV, 2.8 at 5.8 eV, 1.6 at 6.7 eV and 2.0 at 7.4 eV.", "Sunlight (AM1.5G) offers 1.9 mA/cm² above the band gap of 2.99 eV, of which a film 500 nm thick on a mirror, with no reflection at its front, absorbs 1.2 by direct transitions. With only the radiative loss of a perfect absorber with that gap, a film's efficiency would be 3.0%."]}, "run_times": {"this_property": ["HSE06 single point with band energies (12 atoms, 18 k-points, bands at 2 k-points): 40 s on 32 vCPUs (Intel Xeon).", "r²SCAN+rVV10 single point with independent-particle optics, 2 runs (12 atoms, 36 k-points): 65 s (1 k-point for the optics, 28 empty bands) and 6.3 min (86 empty bands, k·p interpolation between the k-points) on 4 vCPUs (Intel Xeon).", "Together these used 51 vCPU-minutes."]}}